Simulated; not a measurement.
{"formula": "Na4BeAlSi4O12Cl", "space_group": "I-4", "property": "orbital make-up of the electronic states", "method": {"name": "r²SCAN, with Löwdin's projections of the states", "program": "our DFT code", "known_error": "In our tests on 61 crystals, our DFT code and VASP agreed within 0.05 eV on a centre and 1 point on a share nine times in ten, but another choice of orbitals often changes a share by 10 to 60% of itself, and typically moves a centre by 0.1 eV, or by 0.3 for an early metal's d and 0.7 for a metal's p."}, "notes": ["Our DFT code projects the states on free atoms' orbitals, made orthogonal by Löwdin's method, and our own script averages over energy, so counts and shares are approximate.", "A shell's centre is the mean energy of the middle 80% of its filled states, over all its element's atoms, and its marks are the means around their 10% and 90% points. Its count includes its share of the bonds, so a formally empty shell has one too.", "What a shell has below the lowest energy that is counted, as in the 2s bands of N, O and F, is left out, so its count can be short.", "Energies are from the valence-band top, and states are counted down to −12 eV. A shell may have gaps between its marks, so its centre is a mean and needn't be a level. Weight in a distant band can pull a mark far out, and the centre too.", "The shares of the highest filled and the lowest empty state are means over any states that are degenerate with them. Those within 0.3 eV can differ, since a flatter band nearby can outweigh that state.", "The remaining notes are on the crystal's structure and ground state.", "The gap in r²SCAN is typically 20 to 30% too narrow, by our tests."], "caution": "Some of these results are doubtful; see the notes after them.", "values": {"filled_shells": {"Al 3p": {"electrons_per_atom": 0.7, "centre_eV": -3.55, "lower_mark_eV": -5.1, "upper_mark_eV": -1.5}, "Si 3p": {"electrons_per_atom": 0.9, "centre_eV": -4.17, "lower_mark_eV": -6.5, "upper_mark_eV": -1.6}, "O 2p": {"electrons_per_atom": 5.2, "centre_eV": -2.42, "lower_mark_eV": -5.8, "upper_mark_eV": -0.4}, "Cl 3p": {"electrons_per_atom": 5.8, "centre_eV": -0.66, "lower_mark_eV": -0.9, "upper_mark_eV": -0.5}}, "shares_within_0.3_eV_of_the_valence_band_top_percent": {"O 2p": 95, "Si 3p": 1, "Cl 3p": 1, "the rest": 2}, "shares_within_0.3_eV_of_the_conduction_band_bottom_percent": {"O 2p": 2, "Si 3p": 1, "the rest": 97}, "shares_of_the_highest_filled_state_percent": {"O 2p": 97, "Si 3p": 1, "the rest": 2}, "shares_of_the_lowest_empty_state_percent": {"the rest": 99}}, "structure": {"cell": {"a": 8.623, "c": 8.869}, "sites": [["Na", "8g", 0.1543, 0.3015, 0.0677], ["Be", "2a", 0, 0, 0], ["Al", "2b", 0, 0, 0.5], ["Si", "8g", 0.0141, 0.2464, 0.7541], ["O", "8g", 0.0385, 0.8474, 0.8992], ["O", "8g", 0.0783, 0.1476, 0.6125], ["O", "8g", 0.1329, 0.6508, 0.6909], ["Cl", "2c", 0, 0.5, 0.25]], "relaxed_in": "r²SCAN", "starting_structure": "a measured one from the Crystallography Open Database"}, "ground_state": {"method": "r²SCAN", "program": "our DFT code", "energy_above_hull_meV_per_atom": 0, "magnetic_order": "none"}, "notes_on_the_results": {"notes": ["The rest of the states lies in shells that aren't named, such as most elements' outer s, or in no orbital, as between the atoms. At the conduction-band bottom it is so large that the named shells are a poor description. Most metals' empty p shells aren't projected on, so their neighbours' counts and shares take in part of that weight.", "The remaining notes are on the crystal's structure and ground state.", "Learned potentials relaxed some other structures of this formula and put them higher, and DFT didn't calculate them, so one may still be lower."]}, "run_times": {"this_property": ["Our DFT code, r²SCAN single point with density of states (23 atoms, 4×4×4 k-mesh, 9×9×9 k-mesh for the density of states): 42 s on 16 vCPUs (AMD EPYC)."]}}